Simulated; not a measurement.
{"formula": "Sr(NH2)2", "space_group": "I4_1/amd", "property": "phonon spectrum", "method": {"name": "harmonic phonons by finite displacements in r²SCAN", "program": "Our DFT code for the forces and phonopy 4.13 for the interpolation, with our own scripts for the force constants and sums", "known_error": "In our tests of r²SCAN, 11 of 136 crystals with a measured structure had an imaginary mode, and in 7 crystals whose lowest mode was at 20i to 73i cm⁻¹, VASP's lay within 9 cm⁻¹ of it."}, "notes": ["The force constants are from frozen waves at 10 distinct wavevectors, on a superlattice that is at least 15 Å across.", "The LO–TO splitting is from Born charges and ε∞ found by perturbation theory in our DFT code with r²SCAN.", "The zone's boundary is listed only where a wave doubles the cell.", "The dispersion's lines are in the reciprocal axes of the conventional cell, and run from Γ up to the wave that doubles the primitive cell. A point with * is interpolated, which is least sure for the lowest branches, and can make a real mode imaginary. At ζ = 0 the longitudinal modes have their shift for that direction.", "A negative frequency is an imaginary one.", "Wavevectors q are in the reciprocal axes of the conventional cell.", "The remaining notes are on the crystal's structure and ground state.", "The gap in r²SCAN is typically 20 to 30% too narrow, by our tests."], "caution": "Some of these results are doubtful; see the notes after them.", "structure": {"origin_choice": 2, "cell": {"a": 5.454, "c": 11.074}, "sites": [["Sr", "4a", 0, 0.75, 0.125], ["N", "8e", 0, 0.25, 0.1113], ["H", "16h", 0, 0.1028, 0.5815]], "relaxed_in": "r²SCAN", "starting_structure": "a measured one, of the deuterated compound, from the Crystallography Open Database"}, "values": {"has_imaginary_modes": true, "most_imaginary_frequency_cm-1": -73, "most_imaginary_at": "q = (1/2, 1/2, 1/2)", "highest_frequency_cm-1": 3466, "optical_frequencies_at_gamma_cm-1": [-49, -49, 71, 71, 111, 111, 155, 226, 226, 244, 251, 251, 257, 257, 263, 263, 274, 274, 282, 456, 490, 490, 496, 582, 582, 591, 710, 1489, 1492, 1502, 1562, 3376, 3376, 3378, 3380, 3460, 3460, 3466, 3466], "frequencies_at_zone_boundary_cm-1": {"q = (1/2, 1/2, 0)": [-72, -72, 89, 89, 109, 109, 129, 129, 132, 132, 226, 226, 242, 242, 262, 262, 281, 281, 316, 316, 337, 337, 499, 499, 532, 532, 613, 613, 620, 620, 1503, 1503, 1507, 1507, 3378, 3378, 3378, 3378, 3462, 3462, 3465, 3465], "q = (0, 0, 1)": [-31, -31, -9, -9, 69, 69, 106, 106, 108, 108, 221, 221, 245, 245, 248, 248, 257, 257, 278, 278, 316, 316, 476, 476, 486, 486, 588, 588, 652, 652, 1489, 1489, 1540, 1540, 3378, 3378, 3379, 3379, 3460, 3460, 3466, 3466], "q = (1/2, 0, 1/2)": [-11, 26, 40, 48, 65, 73, 97, 115, 133, 146, 216, 239, 241, 242, 251, 260, 263, 263, 272, 321, 323, 353, 478, 496, 501, 552, 568, 613, 623, 631, 1492, 1503, 1508, 1528, 3377, 3377, 3379, 3379, 3461, 3464, 3464, 3466]}, "dispersion_cm-1": {"(ζ, 0, 0)": {"ζ = 0": [-49, -49, 0, 0, 0, 71, 74, 111, 111, 155, 226, 244, 251, 251, 254, 257, 263, 263, 274, 274, 282, 367, 456, 490, 490, 496, 582, 591, 623, 710, 1489, 1492, 1502, 1562, 3376, 3377, 3378, 3380, 3460, 3461, 3466, 3466], "ζ = 1/2": [15, 15, 41, 49, 67, 72, 97, 111, 137, 144, 215, 241, 242, 248, 250, 250, 266, 266, 268, 322, 322, 351, 475, 501, 501, 541, 581, 612, 614, 638, 1493, 1501, 1508, 1528, 3377, 3377, 3378, 3379, 3461, 3463, 3464, 3466], "ζ = 1": [-31, -31, -9, -9, 69, 69, 106, 106, 108, 108, 221, 221, 245, 245, 248, 248, 257, 257, 278, 278, 316, 316, 476, 476, 486, 486, 588, 588, 652, 652, 1489, 1489, 1540, 1540, 3378, 3378, 3379, 3379, 3460, 3460, 3466, 3466]}, "(ζ, ζ, 0)": {"ζ = 0": [-49, -49, 0, 0, 0, 71, 74, 111, 111, 155, 226, 244, 251, 251, 254, 257, 263, 263, 274, 274, 282, 367, 456, 490, 490, 496, 582, 591, 623, 710, 1489, 1492, 1502, 1562, 3376, 3377, 3378, 3380, 3460, 3461, 3466, 3466], "ζ = 1/4": [-63, -11, 41, 65, 77, 82, 100, 123, 127, 142, 229, 236, 239, 247, 248, 262, 275, 276, 279, 311, 319, 351, 475, 497, 503, 544, 566, 606, 618, 672, 1495, 1498, 1499, 1539, 3377, 3377, 3378, 3380, 3461, 3462, 3465, 3466], "ζ = 5/12*": [-73, -64, 75, 96, 101, 108, 122, 130, 131, 134, 226, 227, 240, 244, 256, 267, 278, 282, 304, 328, 333, 335, 493, 501, 523, 542, 596, 615, 620, 632, 1501, 1501, 1503, 1515, 3377, 3378, 3378, 3379, 3462, 3463, 3464, 3465], "ζ = 1/2": [-72, -72, 89, 89, 109, 109, 129, 129, 132, 132, 226, 226, 242, 242, 262, 262, 281, 281, 316, 316, 337, 337, 499, 499, 532, 532, 613, 613, 620, 620, 1503, 1503, 1507, 1507, 3378, 3378, 3378, 3378, 3462, 3462, 3465, 3465]}, "(0, 0, ζ)": {"ζ = 0": [-49, -49, 0, 0, 0, 71, 71, 111, 111, 155, 226, 226, 251, 251, 257, 257, 263, 263, 274, 274, 282, 333, 456, 490, 490, 496, 582, 582, 591, 710, 1489, 1497, 1502, 1562, 3377, 3378, 3378, 3380, 3460, 3460, 3466, 3466], "ζ = 1/2": [-42, -42, 16, 16, 64, 69, 69, 109, 109, 136, 223, 223, 241, 241, 258, 258, 259, 271, 272, 272, 298, 328, 462, 489, 489, 489, 586, 586, 610, 693, 1489, 1490, 1519, 1556, 3377, 3378, 3378, 3380, 3461, 3461, 3466, 3466], "ζ = 1": [-31, -31, -9, -9, 69, 69, 106, 106, 108, 108, 221, 221, 245, 245, 248, 248, 257, 257, 278, 278, 316, 316, 476, 476, 486, 486, 588, 588, 652, 652, 1489, 1489, 1540, 1540, 3378, 3378, 3379, 3379, 3460, 3460, 3466, 3466]}}, "density_of_states": {"bin_width_cm-1": 200, "percent_of_modes": [20, 29, 12, 7, 0, 0, 0, 10, 0, 0, 0, 0, 0, 0, 0, 0, 10, 10], "percent_imaginary": 3.9}, "mean_frequency_cm-1": null, "zero_point_energy_meV_per_atom": null, "vibrational_entropy_J_per_K_mol_atoms": null, "isochoric_heat_capacity_J_per_K_mol_atoms": null}, "measured": ["Measured: highest zone-centre phonon 3269 cm⁻¹ (IR spectroscopy)."], "ground_state": {"method": "r²SCAN", "program": "our DFT code", "energy_above_hull_meV_per_atom": 0, "magnetic_order": "none"}, "notes_on_the_results": {"notes": ["There are imaginary modes at 9 of the 10 wavevectors that were calculated. The lowest calculated mode is 73i cm⁻¹ at q = (1/2, 1/2, 1/2). It has 53% of its kinetic energy on H and 47% on N, and moves the atoms mostly perpendicular to c. H moves furthest. So the crystal would distort at 0 K, unless zero-point motion prevents it. Heat can make such a structure stable, which harmonic phonons can't show.", "The optical frequencies at Γ are without the shift of the longitudinal modes, which takes none above the highest.", "The sums over the modes don't count as values, since they need every mode to be real. With every imaginary mode, which is 3.9% of all, taken as a real one of the same size, the sums over the zone give a mean frequency of 999 cm⁻¹, a zero-point energy of 185.8 meV per atom, and at 298 K an entropy of 19.3 and a heat capacity of 14.8 J/(K·mol of atoms). The lowest gap in the spectrum runs from 155 to 214 cm⁻¹."]}, "run_times": {"this_property": ["Our DFT code, r²SCAN single point, 9 runs (14 atoms, 128 k-points): 8 to 20 s each on 4 vCPUs (AMD EPYC), summing to 2.4 min.", "Our DFT code, r²SCAN single point, 60 runs: from 9 s (28 atoms, 64 k-points) to 30 s (56 atoms, 32 k-points) on 16 vCPUs, summing to 17 min.", "Our DFT code, r²SCAN DFPT permittivity and Born charges with their ground state (14 atoms, 5×5×5 k-mesh, further k-points of its own for the field's response): 8 s on 16 vCPUs (AMD EPYC).", "phonopy, phonon spectrum and thermal properties from given force constants (14 atoms): 6 s on 4 vCPUs (AMD EPYC).", "phonopy, phonon density of states from given force constants (14 atoms): 4 s on 4 vCPUs (AMD EPYC).", "phonopy, phonon dispersion from given force constants (14 atoms): 2 s on 4 vCPUs (AMD EPYC).", "Together these used 4.6 vCPU-hours."]}}